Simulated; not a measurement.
{"formula": "Ag2ZnSiS4", "space_group": "Pc", "property": "point defect", "of": {"defect": "Ag vacancy", "site": ["Ag", "2a", 0, 0.1536, 0]}, "method": {"name": "DD-RSH-CAM supercell at one k-point, with the atoms held where r²SCAN left them after a search in PBEsol, and corrected for its size", "program": "VASP 6.6.1, with our DFT code for the band gap and the permittivities, and pydefect 0.10.1 for the correction", "known_error": "This sort of defect wasn't checked systematically, but donors' levels deeper than 0.1 eV were 0.4 eV from measured ones on average, and anion vacancies' 0.2 eV."}, "notes": ["Charges from +1 to −1 were calculated, in a supercell of 64 atoms whose images lie 12.1 Å apart. There, at one mean-value k-point, away from Γ, VASP relaxed nine defect structures with PBEsol, and then, with r²SCAN, the best at each charge that the defect held. A relaxation stops, often at its first step in the second functional, once it is predicted to gain under 4 meV more in the first or 8 meV in the second, and that gain is counted. One that runs out of steps may have up to 50 meV left. The size correction (after Kumagai and Oba) uses a static permittivity of 8.5 to 8.7 by axis. Of two sites it is on the one that is lowest at a charge of −1, by 0.04 eV in PBEsol. Its other charges were started only there, and on another site its levels may differ.", "Only the nearest neighbours are listed, so longer bonds may be left out.", "The remaining notes are on the crystal's structure and ground state.", "r²SCAN puts Cu's and Ag's filled d levels too high, so such a compound's gap is typically 0.6 to 1.1 eV too narrow, and can close."], "caution": "Some of these results are doubtful; see the notes after them.", "values": {"host_band_gap_eV": 3.54, "stable_charges": [1, -1], "further_charges_may_be_stable": true, "transition_levels": [{"charges": "+1/-1", "above_valence_band_eV": 0.38, "below_conduction_band_eV": 3.16}]}, "structure": {"cell": {"a": 6.427, "b": 6.553, "c": 10.163, "beta": 128.8}, "sites": [["Ag", "2a", 0, 0.1536, 0], ["Ag", "2a", 0.234, 0.3205, 0.7475], ["Zn", "2a", 0.7418, 0.3142, 0.242], ["Si", "2a", 0.4979, 0.184, 0.4951], ["S", "2a", 0.1529, 0.1994, 0.4816], ["S", "2a", 0.4096, 0.3156, 0.2733], ["S", "2a", 0.6124, 0.1265, 0.0075], ["S", "2a", 0.8166, 0.3406, 0.7188]], "relaxed_in": "r²SCAN", "starting_structure": "a calculated one from the Materials Project"}, "ground_state": {"method": "r²SCAN", "program": "our DFT code", "energy_above_hull_meV_per_atom": 0, "magnetic_order": "none"}, "notes_on_the_results": {"notes": ["VASP then ran DD-RSH-CAM on three of the defect's structures and on the perfect cell, with the atoms held. Those are the states that were stable in r²SCAN or might become so, and the hybrid hasn't tested any other charge. The valence-band top is the perfect cell's highest level, moved by r²SCAN's step from its k-point to the true top, and the gap of 3.5 eV is DD-RSH-CAM's by our DFT code. DD-RSH-CAM's share of exact exchange falls from 100% at short range to 17% at long range, which is the inverse of the crystal's electronic permittivity, and is half way between at 0.4 Å.", "As the Fermi level rises through the gap, the defect's charge goes from +1 to −1. (+1/−1) lies 0.38 eV above the valence-band top and 3.16 eV below the conduction-band bottom. It takes more than one electron at once (negative U), and there the charge 0 lies 0.21 eV higher by a hydrogen-like estimate.", "Counting from the valence-band top, the study from r²SCAN's energies, in HSE06's gap of 3.0 eV, has (0/−1) shallow, about 0.17 eV from the valence-band top by a hydrogen-like model.", "At a charge of −1, its 4 nearest S (at first 2.55 to 2.61 Å away) move about 0.1 Å inwards. At a charge of +1, one S atom nearby moves 1.2 Å towards the site, and then has 1 S at 2.13 Å, 1 Si at 2.29 Å and 1 Ag at 2.57 Å, while one other S atom moves 0.8 Å towards the site.", "In DD-RSH-CAM some of the charge is in a band at a charge of 0, so that state is left out.", "A charge of 0 came out stable in r²SCAN, and here its energy is only an estimate, so the level that skips it may be false."]}, "run_times": {"this_property": ["Our DFT code, r²SCAN DFPT permittivity and Born charges with their ground state (16 atoms, 48 k-points, further k-points of its own for the field's response): 57 s on 16 vCPUs (AMD EPYC).", "Our DFT code, RPA@r²SCAN dielectric matrix at one q-point with its ground state (16 atoms, 2 k-points, 1,391 empty bands, 150 eV screening cutoff): 29 s on 16 vCPUs (AMD EPYC).", "Our DFT code, DD-RSH-CAM single point (16 atoms, 36 k-points): 2.4 min on 16 vCPUs (AMD EPYC).", "Our DFT code, DD-RSH-CAM's screened stand-in single point with band energies (16 atoms, 36 k-points, bands at 1 k-point): 2.5 min on 16 vCPUs (AMD EPYC).", "Our DFT code, r²SCAN single point (16 atoms, 36 k-points): 14 s on 4 vCPUs (AMD EPYC).", "Our DFT code, HSE06 single point with band energies (16 atoms, 36 k-points, bands at 1 k-point): 2.1 min on 16 vCPUs (AMD EPYC).", "Our DFT code, r²SCAN single point with band energies (16 atoms, 60 k-points, bands at 4 k-points): 22 s on 4 vCPUs (AMD EPYC).", "Our DFT code, r²SCAN DFPT Γ-point phonons, permittivity and Born charges with their ground state (16 atoms, 48 k-points, further k-points of its own for the field's response): 1.8 min on 16 vCPUs (AMD EPYC).", "pydefect, finite-size charge corrections, 13 runs: 2 to 3 s each on 4 vCPUs (AMD EPYC), summing to 29 s.", "Its runs, timed or not, include those on the perfect crystal, and the semilocal search for the defect's structures."]}}